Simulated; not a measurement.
{"formula": "Cs4Au2BiAs", "space_group": "Amm2", "property": "Mössbauer parameters", "of": {"nucleus": "197Au"}, "method": {"name": "r²SCAN+rVV10", "program": "dft", "known_error": "Those of linear gold(I) were 11 to 38% too small, and those of square-planar gold(III) up to 1.9 mm/s off, most of all where the measured one is near zero."}, "notes": ["Spin–orbit coupling is left out, which can move the gradients at and beside Au and Bi. In our tests it moved some heavy elements' by next to nothing, and Bi's in Bi₂Se₃ by over half.", "The line was fitted to shifts from −1.47 to +2.45 mm/s, so one outside that range may be further off.", "The remaining notes are on the crystal's structure and ground state.", "With spin–orbit coupling a gap in r²SCAN+rVV10 is usually too narrow, so it needn't be nearer the real one than the gap without."], "caution": "The crystal's structure or ground state is in some doubt; see the notes after the results.", "values": {"sites": {"Au": {"isomer_shift_mm_per_s": null, "quadrupole_splitting_mm_per_s": -5.2, "Vzz_1e21_V_per_m2": -49.0, "asymmetry": 0.1, "Vzz_axis": "along its bonds to As and Bi"}}}, "structure": {"cell": {"a": 6.951, "b": 11.383, "c": 7.865}, "sites": [["Cs", "4d", 0, 0.1635, 0], ["Cs", "4e", 0.5, 0.1736, 0.3402], ["Au", "4c", 0.2765, 0, 0.6923], ["Bi", "2a", 0, 0, 0.4429], ["As", "2b", 0.5, 0, 0.9397]], "relaxed_in": "r²SCAN+rVV10", "starting_structure": "a calculated one from the Open Quantum Materials Database"}, "ground_state": {"method": "r²SCAN+rVV10", "program": "dft", "energy_above_hull_meV_per_atom": 3, "magnetic_order": "none"}, "notes_on_the_results": {"notes": ["The parameters are for atoms at rest. Velocities are for the γ ray of 77.3 keV. The splitting has the sign of eQVzz, for the ground level's tabulated quadrupole moment Q of +547 mb (Stone, IAEA, INDC(NDS)-0833, 2021).", "At Au the isomer shift comes out as +4.04 mm/s.", "By Löwdin's projections in the DFT code, Au's d orbitals hold 9.70 electrons, and dxy + dx²−y² − (dxz + dyz)/2 − dz² is +0.14, with z along the axis of Vzz. These counts move charge from anions to cations, so they compare only between sites with like neighbours, and to about 0.03 electron. A positive imbalance makes Vzz more positive, but uneven p orbitals, which aren't counted, often outweigh it.", "The isomer shift is against a source in Pt, from the density at the nucleus by a straight line that is fitted to the measured shifts of 12 sites. It misses those by nearly a fifth of their range, so the shift isn't given as a value.", "The remaining notes are on the crystal's structure and ground state.", "Spin–orbit coupling narrows the gap in r²SCAN+rVV10 little, if at all. In our tests on such compounds of Pb, Bi or Po, that gap was typically 20 to 30% narrower than HSE06's, which may itself be too wide."]}, "run_times": {"this_property": ["r²SCAN+rVV10 single point with electric field gradients (8 atoms, 144 k-points): 95 s on 4 vCPUs (Intel Xeon).", "r²SCAN+rVV10 single point (8 atoms, 144 k-points): 58 s on 4 vCPUs (Intel Xeon).", "Together these used 10 vCPU-minutes."]}}